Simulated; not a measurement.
{"series": "Ru(cod)(CO)3* + O* → Ru(cyclo[CCH2CH2CHCHCH2CH2CH])(CO)3* + OH* (cod is 1,5-cyclooctadiene, C8H12) on Ru(0001)", "what_changes": "the layer that covers the face", "about": "These values are gathered from the members' own records, and the series may have further members that aren't given here. A pair of members is compared in the methods that have both. The methods disagree on it if two put it in opposite orders, each by more than any stated margin, and it's otherwise too close to tell if one is within that margin. Signs are counted likewise. A percentage is null where the mean size is within the margin. Agreement between methods doesn't show that they're right.", "quantities": [{"quantity": "the top above the reactants, in eV", "methods_and_checks": ["Plane-wave PAW DFT. rev-vdW-DF2 made the structures and vibrations, from starts that learned potentials proposed, and r²SCAN+rVV10, optB88-vdW and RPBE are single points on those structures. optB88-vdW is close kin to rev-vdW-DF2, so their agreement shows little. RPBE has no dispersion, so it binds large fragments too weakly, to the slab and to each other. A star marks what is adsorbed. Energies are electronic, with no zero-point energy unless they say so. PET-MAD ran with D3 dispersion. A covered cell keeps its whole layer, and no barrier to getting through that is counted. Against 15 barriers of small molecules on Ru, Rh, Ir and NiAl, derived from measurements (three are those of functionals that match molecular beams, one of them RPBE), the mean absolute error was 0.41 eV (46% of the mean size) in rev-vdW-DF2, 0.50 (55%) in r²SCAN+rVV10, 0.35 (39%) in optB88-vdW and 0.16 (18%) in RPBE. On average rev-vdW-DF2 put the 7 from the gas 0.56 eV (77%) too low, the 5 splittings on the surface 0.29 eV (31%) too low and the 3 recombinations 0.28 eV (22%) too high. In rev-vdW-DF2, 29 differences between them of over 0.2 eV (0.87 on average) were 58% off, and 86% had the right sign. So rev-vdW-DF2 missed our pass mark (0.2 eV and 25%, with differences under 50% off and 85% right in sign). RPBE met it. Trends between faces are barely tested. No measured case had a halogen, a precursor or a large ligand, or was on Mo or a silicide. That check is of clean faces. Among spectators only two values were checked, water's binding among O on Ru and CO's barrier to burning among O on Rh (with 0.44 of a layer, against the measured 0.5), and the mean absolute error was 0.18 eV (20% of the mean size) in rev-vdW-DF2, 0.33 (37%) in r²SCAN+rVV10, 0.18 (21%) in optB88-vdW and 0.27 (30%) in RPBE. These are too few for a pass."], "members": [{"member": "none", "note": "On the lowest proposed path DFT couldn't converge this step's saddle, so the barrier is only an estimate, which may be too high or too low.", "rev-vdW-DF2": 1.99, "r²SCAN+rVV10": 2.07, "optB88-vdW": 2.03, "RPBE": 2.11}, {"member": "O*, 12 in the cell, or 7.5 a nm²", "note": "Its own record lists doubts.", "rev-vdW-DF2": 1.79, "r²SCAN+rVV10": 1.83, "optB88-vdW": 1.8, "RPBE": 2.06}], "agreement": {"margin": 0.05, "all methods but RPBE": {"on_each_member's_sign": {"agree": 2, "disagree": 0}, "on_each_pair's_order": {"agree": 1, "disagree": 0}}, "all methods": {"on_each_member's_sign": {"agree": 2, "disagree": 0}, "on_each_pair's_order": {"agree": 0, "disagree": 0, "too_close_to_tell": 1}}, "r²SCAN+rVV10 against rev-vdW-DF2": {"on_each_member's_sign": {"agree": 2, "disagree": 0}, "on_each_pair's_order": {"agree": 1, "disagree": 0}, "mean_difference": 0.06, "mean_absolute_difference_as_percent_of_the_mean_size": 3.2, "mean_absolute_difference_in_changes_between_members_as_percent_of_their_mean_size": 20.0}, "optB88-vdW against rev-vdW-DF2": {"on_each_member's_sign": {"agree": 2, "disagree": 0}, "on_each_pair's_order": {"agree": 1, "disagree": 0}, "mean_difference": 0.025, "mean_absolute_difference_as_percent_of_the_mean_size": 1.3, "mean_absolute_difference_in_changes_between_members_as_percent_of_their_mean_size": 15.0}, "RPBE against rev-vdW-DF2": {"on_each_member's_sign": {"agree": 2, "disagree": 0}, "on_each_pair's_order": {"agree": 0, "disagree": 0, "too_close_to_tell": 1}, "mean_difference": 0.195, "mean_absolute_difference_as_percent_of_the_mean_size": 10.3, "mean_absolute_difference_in_changes_between_members_as_percent_of_their_mean_size": 75.0}}}]}